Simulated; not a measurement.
{"formula": "ZrH2I2Br2", "space_group": "C2/m", "property": "electric field gradients and quadrupole couplings", "method": {"name": "r²SCAN+rVV10", "program": "dft", "known_error": "In our tests on 74 crystals, 83 quadrupole couplings of various elements lay typically 10% from the measured ones, and within 25% four times in five, though small ones can be far off."}, "notes": ["The gradients are for atoms at rest. Vzz is the tensor's principal value of largest size. A coupling is the size of eQVzz/h, for the isotope's tabulated quadrupole moment Q (Stone, IAEA, INDC(NDS)-0833, 2021).", "Spin–orbit coupling is left out, which can move the gradients at and beside I. In our tests it moved some heavy elements' by next to nothing, and Bi's in Bi₂Se₃ by over half.", "Our tests had no ²H.", "The remaining notes are on the crystal's structure and ground state.", "The gap of a halide in r²SCAN+rVV10 is typically 25 to 35% too narrow, by our tests.", "With spin–orbit coupling a gap in r²SCAN+rVV10 is usually too narrow, so it needn't be nearer the real one than the gap without."], "structure": {"cell": {"a": 13.634, "b": 4.095, "c": 9.535, "beta": 131.55}, "sites": [["Zr", "2a", 0, 0, 0], ["H", "4i", 0.0349, 0, 0.5215], ["I", "4i", 0.432, 0, 0.142], ["Br", "4i", 0.2341, 0, 0.3113]], "relaxed_in": "r²SCAN+rVV10", "starting_structure": "a calculated one from the Alexandria database"}, "values": {"sites": {"Zr": {"Vzz_1e21_V_per_m2": -16.3, "asymmetry": 0.09, "isotope": "91Zr", "quadrupole_coupling_size_MHz": 69.2, "highest_NQR_line_MHz": 20.7}, "H": {"Vzz_1e21_V_per_m2": 3.19, "asymmetry": 0.01, "isotope": "2H", "quadrupole_coupling_size_MHz": 0.22, "highest_NQR_line_MHz": 0.165}, "I": {"Vzz_1e21_V_per_m2": -39.4, "asymmetry": 0.08, "isotope": "127I", "quadrupole_coupling_size_MHz": 655, "highest_NQR_line_MHz": 196}, "Br": {"Vzz_1e21_V_per_m2": 7.48, "asymmetry": 0.08, "Vzz_axis": "towards a neighbouring Zr", "isotope": "79Br", "quadrupole_coupling_size_MHz": 55.9, "highest_NQR_line_MHz": 28.0}}}, "ground_state": {"method": "r²SCAN+rVV10", "program": "dft", "energy_above_hull_meV_per_atom": 47, "magnetic_order": "none"}, "notes_on_the_results": {"notes": ["By Löwdin's projections, Br's p orbital along the axis of Vzz holds 1.72 electrons, and the two across it 1.81 each on average. These counts move charge from anions to cations, so they compare only between sites with like neighbours, and to about 0.03 electron. In our tests an imbalance of under 0.2 electron followed the gradient poorly."]}, "run_times": {"this_property": ["r²SCAN+rVV10 single point with electric field gradients (7 atoms, 192 k-points): 23 s on 4 vCPUs (Intel Xeon).", "r²SCAN+rVV10 single point (7 atoms, 192 k-points): 35 s on 4 vCPUs (Intel Xeon).", "Together these used 3.9 vCPU-minutes."]}}